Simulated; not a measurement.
{"formula": "MoO3", "space_group": "P2_1/c", "property": "core-level binding energy in X-ray photoemission", "of": {"line": "O 1s"}, "method": {"name": "HSE06 without the valence electrons' spin–orbit coupling, with a core electron taken out of one atom in a supercell of 64 atoms, and the valence electrons relaxed (ΔSCF)", "program": "dft", "known_error": "In our tests without moments, this calculation in HSE06 missed 25 measured lines of B to Ti by 0.45 eV on average, mostly on the low side."}, "notes": ["The hole leaves the supercell charged. The DFT code adds 0.41 eV for its periodic images, with the electrons' permittivity of 4.5 to 6.9 that it gives in r²SCAN.", "Counted from the valence band's top, an energy tells as much of that top as of the atom's charge, and a spectrum that is counted from the Fermi level would lie higher.", "The sites of O are numbered as the structure lists them, and a value without a site is the mean over its atoms.", "The energies are the calculation's own, with no measured line to set their scale. In the supercell, the DFT code's search for a lower state of the electrons was off. Satellites, vibrations and surfaces are left out.", "The remaining notes are on the crystal's structure and ground state.", "The gap in r²SCAN is typically 20 to 30% too narrow, by our tests."], "values": {"binding_energy_from_the_valence_band_top_eV": 526.69, "binding_energy_from_the_valence_band_top_by_site_eV": {"O1": 526.74, "O2": 526.81, "O3": 526.82, "O4": 526.49, "O5": 526.49, "O6": 526.79}, "counted_from": "the valence band's top"}, "structure": {"cell": {"a": 7.192, "b": 7.62, "c": 10.526, "beta": 131.97}, "sites": [["Mo", "4e", 0.0389, 0.0436, 0.2871], ["Mo", "4e", 0.4589, 0.5349, 0.7083], ["O", "4e", 0.0221, 0.239, 0.7294], ["O", "4e", 0.2073, 0.0139, 0.9976], ["O", "4e", 0.2136, 0.0538, 0.5039], ["O", "4e", 0.284, 0.5351, 0.2835], ["O", "4e", 0.2864, 0.5357, 0.7883], ["O", "4e", 0.4894, 0.739, 0.2071]], "relaxed_in": "r²SCAN", "starting_structure": "a calculated one from the Materials Project"}, "ground_state": {"method": "r²SCAN", "program": "dft", "energy_above_hull_meV_per_atom": 0, "magnetic_order": "none"}, "notes_on_the_results": {"notes": ["The same calculation in plain r²SCAN gives a mean of 528.01 eV. Part of that difference is the core's own, and alike in all of the element's crystals."]}, "run_times": {"this_property": ["HSE06 single point (32 atoms, 16 k-points): 30 s on 16 vCPUs (AMD EPYC).", "r²SCAN DFPT permittivity and Born charges with their ground state (32 atoms, 48 k-points, 48-point k-mesh for the density and further k-points of its own for the field's response): 76 s on 16 vCPUs (AMD EPYC).", "pydefect, image-charge correction: 2 s on 4 vCPUs (AMD EPYC).", "HSE06 ΔSCF core-level binding energy from a ground state and a spin-polarised core-hole run, 6 runs (64 atoms, 2×2×2 k-mesh): 20 to 23 min each on 32 vCPUs (AMD EPYC), summing to 2.1 h.", "r²SCAN single point (32 atoms, 16 k-points): 13 s on 4 vCPUs (AMD EPYC).", "r²SCAN ΔSCF core-level binding energy from a ground state and a spin-polarised core-hole run, 6 runs (64 atoms, 2×2×2 k-mesh): 51 to 89 s each on 16 vCPUs (AMD EPYC), summing to 6.1 min.", "Together these used 69 vCPU-hours."]}}